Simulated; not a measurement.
{"property": "XPS core-level shifts at a defect", "host": "cubic BN", "formula": "BN", "space_group": "F-43m", "defect": "Si on a site of B next to a vacancy of N", "symbol": "Si_B–v_N(-2)", "charge": -2, "series": ["Core-level shifts of Si in cubic BN", "Core-level shifts of the host's atoms around a guest on a site of B next to a vacancy of N in cubic BN"], "method": "Every value is calculated by DFT, and not measured, in the plane-wave PAW program VASP 6.6.1. The cell has 216 sites, on a lattice from r²SCAN in our DFT code, with one mean-value k-point, a cutoff of 410 eV and the PAW files B_GW, N and Si_GW. The start is the lowest state of this charge in an earlier search of many sites, shapes and spins, in r²SCAN and HSE06. Its relaxation is in the meta-GGA r²SCAN, as a closed shell. That state's bonds, charges and core levels are used to choose at most three atoms, within 5.5 Å of the defect. On that structure, r²SCAN, the screened hybrid HSE06 and the GGA PBEsol give each one's binding energy as the difference of two total energies (ΔSCF), without and with a whole core hole. Its electron leaves the cell, the valence electrons relax, and the atoms and the other core electrons are held. The hole has no spin, and there is no spin–orbit coupling. Such an energy holds a constant of the PAW file, so only its shift is given, from a reference in the same supercell. Our own code aligns each cell with the perfect one by its far atoms' core levels, and takes out the potential of a charged defect's images, as Kumagai and Oba's point charges (Phys. Rev. B 89, 195205) in the crystal's calculated static permittivity. Bader charges are from critic2, with the smooth valence density summed in the whole density's basins, so they can differ from all-electron ones. The warm-ups start from neutral atoms' density, which in a charged cell draws a harmless warning from VASP's mixer (BRMIX).", "definitions": "A positive shift is to a higher binding energy. It's that between two peaks of one sample, with one Fermi level, in the limit of few defects. A defect that moves the Fermi level also moves all the peaks together, which isn't counted. A charged defect's own potential is counted, with no screening by free carriers or by a nearby defect of the other sign. The initial-state part is from the Kohn–Sham core level in the ground state, and the screening part is the rest, which is negative where the electrons screen the hole better than at the reference. The final state is the one that an SCF with a closed shell reached, and there are no satellites, widths or intensities. Few atoms lie beside a dilute defect, so a shift doesn't show that its peak could be seen. A small v is a vacancy.", "lab_check": "This method missed its lab check, whose mark was a mean miss of 25%. On 36 shifts of a host's atom with one or two known bonds changed, r²SCAN's mean miss was 0.63 eV, or 56% of the measured shifts' mean size (59% in HSE06 and 52% in PBEsol). Of the 34 that were measured at 0.3 eV or more, it gave 33 the right sign and 1 almost no shift, but it gave the smaller shift of Si–H in silicon the wrong sign. All are lines of O, C, Si, Ge or As, so no metal's line was checked, and none was measured at a lone defect in a bulk crystal. They are of the same bond at a surface, at an interface or in a film, where its strain, screening and charge differ. Our shift was too large in 13 of the 14 where our defect was charged (mostly O–H), and too small in 15 of the 22 where it was neutral. On 6 shifts between two forms of a guest, mostly in heavily doped or implanted samples, r²SCAN's mean miss was 2.55 eV (89%), with every sign right. Most of that miss is from two shifts in SiO₂ between forms of opposite charge, which it made about 2.5 times too large.", "known_error": "In our tests in r²SCAN, a cell about twice as large moved 35 shifts at 16 charged defects by a mean 0.02 eV (1.5% of their mean size) and at most 0.08, and 12 shifts at 6 neutral ones by a mean 0.04 eV (6%) and at most 0.15, at a deep defect in silicon. A cutoff of 600 eV with harder PAW files for the light elements moved 20 shifts by a mean 0.01 eV (0.7%). Like atoms' core levels in the perfect cells differ by up to 0.04 eV, and mostly by under 0.01, so a shift of under 0.1 eV means little. Searching 61 defects again, with three times the random moves, found a lower state at 7 of their 183 stable charges (4%).", "notes": ["In our tests on a few gas molecules, the frozen core of this PAW file for Si made Si 2p shifts about 10% larger than all-electron ΔSCF's in PySCF with bonds to F or Cl, and about 20% with bonds to O.", "In our test on one pair of gas molecules, the frozen core of this PAW file for B made the B 1s shift 7% larger than all-electron ΔSCF's in PySCF."], "lines": [{"line": "Si 2p", "atom": "Si1", "which": "the defect's own Si", "neighbours_in_r²SCAN": "3 B at 1.94 Å and 3 N at 2.04 Å", "Bader_charge_in_r²SCAN_e": 2.63, "against": "the line of Si_B(+1) in the same crystal", "shift_eV": {"r²SCAN": -6.08, "HSE06": -6.03, "PBEsol": -5.85}, "agreement_between_methods": "The three methods agree on the sign. They span 0.23 eV, or 4% of their mean size.", "parts_in_r²SCAN_eV": {"initial_state": -5.47, "screening": -0.61}, "alignment_and_images_included_in_r²SCAN_eV": -1.63, "reference_sites_in_r²SCAN": [{"neighbours": "4 N at 1.68 Å", "Bader_charge_e": 3.08}]}, {"line": "B 1s", "atom": "B3", "which": "the B whose bonds the defect changes most, or one of several such, which is on or near a site of its own, 1.9 Å from the nearest part of the defect", "neighbours_in_r²SCAN": "3 N at 1.57 to 1.62 Å and 1 Si at 1.94 Å", "Bader_charge_in_r²SCAN_e": 0.9, "against": "the line of B in the perfect crystal", "shift_eV": {"r²SCAN": -3.76, "HSE06": -3.76, "PBEsol": -3.57}, "agreement_between_methods": "The three methods agree on the sign. They span 0.19 eV, or 5% of their mean size.", "parts_in_r²SCAN_eV": {"initial_state": -3.3, "screening": -0.46}, "alignment_and_images_included_in_r²SCAN_eV": -0.99, "reference_sites_in_r²SCAN": [{"neighbours": "4 N at 1.56 Å", "Bader_charge_e": 2.19}]}, {"line": "N 1s", "atom": "N5", "which": "the N whose bonds the defect changes most, or one of several such, which is on or near a site of its own, 2.0 Å from the nearest part of the defect", "neighbours_in_r²SCAN": "3 B at 1.52 to 1.53 Å and 1 Si at 2.04 Å", "Bader_charge_in_r²SCAN_e": -2.23, "against": "the line of N in the perfect crystal", "shift_eV": {"r²SCAN": -2.36, "HSE06": -2.42, "PBEsol": -2.36}, "agreement_between_methods": "The three methods agree on the sign. They span 0.06 eV, or 3% of their mean size.", "parts_in_r²SCAN_eV": {"initial_state": -2.22, "screening": -0.14}, "alignment_and_images_included_in_r²SCAN_eV": -0.99, "reference_sites_in_r²SCAN": [{"neighbours": "4 B at 1.56 Å", "Bader_charge_e": -2.19}]}], "structure_in_r²SCAN": {"shape": "One Si lies about midway between a 4-fold site of N and a 4-fold site of B, both empty, with 3 B at 1.94 Å and 3 N at 2.04 Å.", "largest_force_eV_per_Å": 0.02, "nearest_and_most_shifted_atoms": {"columns": "atom, x, y and z (Å from the defect's middle), Bader charge (e), and initial-state shift (eV; B 1s, N 1s and Si 2p) from its own site in the perfect crystal, or for one of the defect's own atoms from its reference", "rows": ["Si1 0.000 0.000 0.000 +2.63 -5.47", "B2 1.299 -1.297 0.623 +0.90 -3.30", "B3 -0.623 -1.297 -1.299 +0.90 -3.30", "B4 1.300 0.622 -1.300 +0.91 -3.29", "N5 -1.398 -0.513 1.398 -2.23 -2.22", "N6 -1.398 1.398 -0.514 -2.23 -2.21", "N7 0.514 1.398 1.398 -2.23 -2.21", "B8 -2.294 -1.349 0.497 +2.20 -1.42", "B9 -0.497 -1.349 2.294 +2.20 -1.42", "B10 -2.294 0.498 -1.350 +2.20 -1.42", "B11 1.351 0.498 2.294 +2.20 -1.42", "B12 1.350 2.295 0.497 +2.20 -1.42", "B13 -0.497 2.295 -1.350 +2.20 -1.42", "N14 0.417 -2.288 1.458 -2.22 -1.52", "N15 -1.458 -2.288 -0.417 -2.22 -1.52", "N16 2.289 1.458 -0.417 -2.22 -1.52", "N17 -1.458 -0.417 -2.289 -2.22 -1.52", "N18 2.289 -0.416 1.458 -2.22 -1.52"]}, "references": {"Si_B(+1)": "One Si lies on a 4-fold site of B, with 4 N at 1.68 Å."}, "primitive_cell_Å": ["1.8049 -1.8049 0.0000", "-1.8049 0.0000 -1.8049", "1.8049 1.8049 0.0000"], "supercell_matrix": [[-3, 0, 3], [-3, 0, -3], [-3, -6, -3]], "nearest_image_Å": 10.8}, "run_times": ["r²SCAN relaxation in VASP, with core levels and a triplet's single point, 2 runs (215 to 216 atoms): 377 to 451 s each on 16 vCPUs (AMD EPYC, Intel Xeon).", "r²SCAN relaxation of the perfect cell in VASP, with core levels (216 atoms): 154 s on 16 vCPUs (AMD EPYC).", "r²SCAN single point in VASP, and its Bader charges in critic2, 3 runs (215 to 216 atoms): 130 to 182 s each on 16 vCPUs (AMD EPYC).", "r²SCAN single points without a core hole and with each, in VASP, from a semilocal warm-up, 4 runs (215 to 216 atoms): 161 to 410 s each on 16 vCPUs (AMD EPYC).", "HSE06 single point without a core hole, in VASP, from a semilocal warm-up, 3 runs (215 to 216 atoms): 554 to 667 s each on 16 vCPUs (AMD EPYC, Intel Xeon).", "HSE06 single point with a core hole, in VASP, from a semilocal warm-up, 6 runs (215 to 216 atoms): 319 to 676 s each on 16 vCPUs (AMD EPYC, Intel Xeon).", "PBEsol single points without a core hole and with each, in VASP, from a semilocal warm-up, 4 runs (215 to 216 atoms): 101 to 235 s each on 16 vCPUs (AMD EPYC, Intel Xeon).", "PBEsol single point without a core hole, in VASP, from a semilocal warm-up (216 atoms): 150 s on 16 vCPUs (AMD EPYC)."]}